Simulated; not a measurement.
{"formula": "ZrCu2Zn", "space_group": "Fm-3m", "property": "dilute substitutional solute", "of": {"solute": "Ni"}, "method": {"name": "r²SCAN supercell, relaxed in a fixed cell and corrected for its strain", "program": "dft", "known_error": "In pure non-magnetic metals, plain r²SCAN missed 22 measured heats of solution by 0.13 eV on average and up to 0.5, 32 changes of volume by 0.6 Å³ and up to 3.8, with transition metals' the worst, and 18 bindings with a vacancy by 0.07 eV and up to 0.2, and all three heats at saturation were 0.3 to 0.7 eV too high; no compound was checked."}, "notes": ["One atom of Ni took the place of one of Cu or Zn or Zr in a supercell of 64 atoms that repeats every 10.7 Å, and the atoms were relaxed in the fixed cell. Each of three unlike sites was calculated."], "values": {"replaces": "Cu", "heat_of_solution_from_its_element_eV": -0.27, "chemical_potential_of_the_replaced_atom_for_that_heat_from_its_element_eV": -0.11, "heat_of_solution_at_saturation_eV": 0.23, "change_of_volume_Å3_per_solute_atom": -1.3}, "structure": {"cell": {"a": 6.16}, "sites": [["Zr", "4a", 0, 0, 0], ["Cu", "8c", 0.25, 0.25, 0.25], ["Zn", "4b", 0.5, 0.5, 0.5]], "relaxed_in": "r²SCAN", "starting_structure": "a measured one from the Crystallography Open Database"}, "ground_state": {"method": "r²SCAN", "program": "dft", "energy_above_hull_meV_per_atom": 0, "magnetic_order": "none"}, "notes_on_the_results": {"notes": ["Its heat of solution on Cu is −0.27 eV, counted from ferromagnetic fcc Ni (space group Fm-3m), so dissolving it gives off heat. That is for the growth of the host that favours the solute most, with a chemical potential, counted from the element at 0 K, of −0.11 eV for Cu, in equilibrium with solid Zr₁₄Cu₅₁ from the Materials Project and solid Zr₃Cu₂Zn₄ from our own calculations. The heat would be 0.46 eV on Zn and 1.09 eV on Zr, in the growth that favours each. So those differences needn't be site preferences. The Ni prefers the site of Cu to that of Zn by 0.73 eV where the host is grown poorest in Cu or Zn, and the site of Cu to that of Zn by 0.78 eV where it is poorest in Zr. At saturation the heat on Cu is 0.23 eV, with chemical potentials, counted from the elements at 0 K, of −0.43 eV for Ni and −0.04 eV for Cu, in equilibrium with solid Zr₁₄Cu₅₁ from the Materials Project, solid Zr₆Cu₇Zn₁₆ from the Materials Project and solid ZrNiZn from OQMD. That heat depends on how stable solid ZrNiZn really is, for which only a predicted structure was used. The higher the heat at saturation, the less dissolves.", "With the Ni on Cu, relaxing moves the nearest atoms: 4 Zr by 0.04 Å inwards; 4 Zn by under 0.01 Å; 6 Cu by under 0.01 Å. The Ni stays on the site, and as nearest neighbours has 4 Zr at 2.63 Å, 4 Zn at 2.67 Å and 6 Cu at 3.08 Å. By the cell's stress and the host's bulk modulus, each atom of Ni would shrink the crystal by 1.3 Å³, or 9% of a mean atom's volume. The Ni has next to no moment.", "On Zn the Ni would change the volume by −3.0 Å³, and has 8 Cu at 2.67 Å and 6 Zr at 3.05 Å. On Zr it would change the volume by −9.0 Å³, and has 8 Cu at 2.37 Å and 6 Zn at 3.20 Å.", "No site between the atoms was calculated. Each cell was relaxed again after the Ni had been pushed 0.3 Å off its place, so that no symmetry could hold it. That gained no more than 0.02 eV. A lower form may still have been missed. Zero-point motion and the entropy of vibrations are left out."]}, "run_times": {"this_property": ["Choice of a supercell: 3 s on 16 vCPUs (AMD EPYC).", "r²SCAN single point, 3 runs (4 atoms, 3,456 k-points): 8 to 9 s each on 4 vCPUs (AMD EPYC), summing to 25 s.", "r²SCAN single point, 7 runs (64 atoms): from 30 s (3×3×3 k-mesh, spin-polarised) to 3.9 min (6×6×6 k-mesh, spin-polarised) on 16 vCPUs (AMD EPYC), summing to 12 min.", "r²SCAN relaxation in a fixed cell, 16 runs (64 atoms, 3×3×3 k-mesh): from 18 s (3 steps) to 15 min (spin-polarised, 9 steps) on 16 vCPUs (AMD EPYC), summing to 37 min.", "Together these used 13 vCPU-hours.", "Its runs, timed or not, include those on the perfect crystal, but not any shared ones behind its elements' energies and its competing phases."]}}